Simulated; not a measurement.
{"formula": "Mg2CdZnS4", "space_group": "I-42m", "property": "Raman spectrum", "method": {"name": "harmonic modes at Γ, from force constants, Born charges and Raman tensors by perturbation theory in r²SCAN, with Placzek's formula for a powder's areas at 532 nm and 300 K, off resonance", "program": "The DFT code, with our own scripts for the modes, their symmetries and their areas", "known_error": "In our tests on 40 insulators, half of 110 measured Raman lines were met within 1.4%, and nine in ten within 7%; the line of largest area was the one that is measured strongest in 8 of 10 crystals (whose spectra we took from memory), and no efficiency was set against a measured one."}, "notes": ["Strongest means of largest area. Widths aren't calculated, and a narrow line may stand taller.", "Only a few kinds of bond are examined in naming a mode's motion, so it may also stretch others.", "The remaining notes are on the crystal's structure and ground state.", "The gap in r²SCAN is typically 20 to 30% too narrow, by our tests."], "caution": "Some of these results are doubtful; see the notes after them.", "values": {"lines_allowed_by_symmetry": 14, "strongest_line_cm-1": 90, "strongest_line_percent_of_area": 43, "strongest_line_efficiency_1e-9_per_cm_per_sr": 87, "total_efficiency_1e-9_per_cm_per_sr": 210, "lines": [{"frequency_cm-1": 80, "symmetry": "B2", "area_percent_of_strongest": 36, "kinetic_energy_and_motion": "Cd 50%, Zn 37%"}, {"frequency_cm-1": 90, "symmetry": "E", "area_percent_of_strongest": 100, "kinetic_energy_and_motion": "Cd 43%, S 32%, Mg 25%"}, {"frequency_cm-1": 124, "symmetry": "E", "area_percent_of_strongest": 12, "kinetic_energy_and_motion": "Zn 57%, S 20%"}, {"frequency_cm-1": 150, "symmetry": "B1", "area_percent_of_strongest": "<1", "kinetic_energy_and_motion": "Mg 58%, S 42%"}, {"frequency_cm-1": 220, "symmetry": "B2", "area_percent_of_strongest": "<1", "kinetic_energy_and_motion": "S 39%, Zn 35%, Cd 16%"}, {"frequency_cm-1": 231, "symmetry": "E", "area_percent_of_strongest": 3, "kinetic_energy_and_motion": "S 52%, Mg 28%"}, {"frequency_cm-1": 266, "symmetry": "E", "area_percent_of_strongest": 2, "kinetic_energy_and_motion": "S 73%, Zn 17%; stretches Zn–S"}, {"frequency_cm-1": 280, "symmetry": "A1", "area_percent_of_strongest": 54, "kinetic_energy_and_motion": "S 100%"}, {"frequency_cm-1": 302, "symmetry": "B2", "area_percent_of_strongest": 10, "kinetic_energy_and_motion": "S 82%; stretches Zn–S"}, {"frequency_cm-1": 302, "symmetry": "A1", "area_percent_of_strongest": 15, "kinetic_energy_and_motion": "S 100%; stretches Zn–S"}, {"frequency_cm-1": 333, "symmetry": "E", "area_percent_of_strongest": "<1", "kinetic_energy_and_motion": "Mg 61%, S 39%; stretches Mg–S"}, {"frequency_cm-1": 336, "symmetry": "B2", "area_percent_of_strongest": "<1", "kinetic_energy_and_motion": "Mg 69%, S 31%; stretches Mg–S"}, {"frequency_cm-1": 346, "symmetry": "E", "area_percent_of_strongest": "<1", "kinetic_energy_and_motion": "Mg 52%, S 48%; stretches Mg–S"}, {"frequency_cm-1": 348, "symmetry": "B1", "area_percent_of_strongest": "<1", "kinetic_energy_and_motion": "S 58%, Mg 42%; stretches Mg–S"}], "optical_modes_by_where_symmetry_allows_them": {"Raman": "2A1 + 2B1", "Raman and infrared": "4B2 + 6E", "neither Raman nor infrared": "A2"}, "mean_electronic_permittivity": 4.54}, "structure": {"cell": {"a": 5.669, "c": 11.184}, "sites": [["Mg", "4d", 0, 0.5, 0.25], ["Cd", "2a", 0, 0, 0], ["Zn", "2b", 0, 0, 0.5], ["S", "8i", 0.2348, 0.2348, 0.3748]], "relaxed_in": "r²SCAN", "starting_structure": "a calculated one from the Alexandria database"}, "ground_state": {"method": "r²SCAN", "program": "dft", "energy_above_hull_meV_per_atom": 22, "magnetic_order": "none"}, "notes_on_the_results": {"notes": ["With a least direct gap of only 2.91 eV in r²SCAN, the Raman strengths are rough, and in our test a gap of 1.2 eV gave ZnO the wrong strongest line. They grow fast as a gap narrows, so any error in the gap shows in them, and a laser of 2.33 eV that is near the real gap, or above it, gives other strengths, by resonance.", "Polar modes are given at their transverse frequencies, with only the Raman area that is scattered within about 15 cm⁻¹ of those. Their longitudinal and oblique waves scatter at other frequencies, up to 404 cm⁻¹, and are left out of the lines, the total and the shares.", "A separate calculation of its harmonic spectrum, by frozen waves, found no imaginary mode at its own wavevectors."]}, "run_times": {"this_property": ["r²SCAN DFPT Γ-point phonons, permittivity and Born charges with their ground state (8 atoms, 75 k-points, further k-points of its own for the field's response): 15 s on 16 vCPUs (AMD EPYC).", "r²SCAN DFPT Raman tensors and χ⁽²⁾ with their ground state (8 atoms, 4×4×4 k-mesh, 6×6×6 k-mesh for the density and further k-points of its own for the field's response): 51 s on 16 vCPUs (AMD EPYC).", "Together these used 18 vCPU-minutes."]}}